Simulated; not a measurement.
{"property": "adsorption energy", "adsorbate": "Sb(NMe2)3", "adsorbate_name": "tris(dimethylamido)antimony", "adsorbate_formula": "C6H18N3Sb", "surface": "bare Cu(111)", "series": ["Adsorption of compounds of Sb on bare Cu(111), changing the ligands", "Adsorption of the compounds M(NMe2)3 on bare Cu(111), changing the central atom M", "Adsorption of Sb(NMe2)3 on the metals, nitrides and oxides that meet in selective deposition, changing the surface"], "definition": "The energy of the slab with one adsorbate, less those of the relaxed clean slab and the free adsorbate, so that a negative one means binding. It has no zero-point, thermal or spin–orbit term.", "method": "Plane-wave PAW DFT, with a dipole correction and Gaussian smearing of 0.2 eV, extrapolated to none. r²SCAN+rVV10 relaxed the slabs at a cutoff of 570 eV with a shifted 2×2 mesh, and their energies are single points with a shifted 4×4 mesh. rev-vdW-DF2 and vdW-DF2 each relaxed the lowest structure and its references again, with no search of its own (so a looser form may be lower in it) and with the slab scaled to its own lattice, at 510 eV (570 for vdW-DF2). The free adsorbate is in a box, at Γ with 0.01 eV of smearing, relaxed from a conformer that the learned potential OrbMol chose. The DFT code's cutoffs are the middle of a smooth edge, and its single points have its search for lower electronic states. The slab's runs have no spin.", "slab": "The slab was cut from the bulk crystal, with 4 atomic layers. The lowest 2 are held at the bulk's places. Its cell has 64 Cu, and one adsorbate on one side, which is 1.14 per nm².", "search": "The learned potential PET-MAD with D3 and another learned potential proposed poses from 240 starts and 48 further moves. DFT took a few steps in 10 trials, and went on to relax 4. The search was for the whole molecule, and didn't look for its reactions, whose products may lie much lower. Starts were put in contact, so a barrier may lie between the gas and a structure here.", "known_errors": "Against 16 measured energies of NH₃ and small organic molecules on Cu, Ag, Au and Pt, r²SCAN+rVV10 failed our check. It missed them by 0.22 eV on average (31% of their mean), always binding too strongly, and changes between like cases by 0.22 eV (42%). The other methods' errors in the energies were 11% in rev-vdW-DF2, 34% in vdW-DF2 and 55% in RPBE (4 cases). None of those adsorbates had Sb. Against the RPA on its own structures, on Cu, Ru, Mo and TiN, r²SCAN+rVV10 bound molecules more strongly by 0.42 eV on average (44%, in 38 cases), and atoms and radicals by 0.45 eV (12%, in 17). rev-vdW-DF2 did so by 21% and 13%. In 70 random cases, two searches that were at least as thorough as this one differed by over 0.05 eV in five (by up to 1.2 eV, or about 50%), and in a sixth only one of them found a minimum with the molecule whole. So a lower structure is missed in a few per cent or more. In 25 cases, 1.3 to 2 times the area moved the energy by 0.02 eV on average (1%), and 0.19 at most. On ten metallic faces two more held layers moved CO's and O's energies by 0.06 eV on average (2%), and by 0.13 at most.", "adsorption_energy_eV": {"r²SCAN+rVV10": -2.04, "rev-vdW-DF2": -1.61, "vdW-DF2": -0.9}, "agreement": "The 3 functionals agree on the sign. They span 1.14 eV, or 56% of r²SCAN+rVV10's value.", "log10_of_the_desorption_rate_per_s": {"about": "Only an estimate, which takes the binding energy for the barrier. Its prefactor of 1e16 per second is assumed, and could be off by two or three powers of ten. Each 0.1 eV of error in the energy is about another, and r²SCAN+rVV10 mostly binds too strongly, so the true rate is probably higher, and may lie outside the range. A reaction may come first.", "150 °C": {"r²SCAN+rVV10": -8, "range_over_the_functionals": [-8, 5]}, "300 °C": {"r²SCAN+rVV10": -2, "range_over_the_functionals": [-2, 8]}}, "in_r²SCAN+rVV10": {"geometry": {"about": "A bond here is a distance within 0.4 Å of the sum of two covalent radii, or 0.3 Å with H.", "binding": "Its Sb is bonded to 2 Cu of the surface; 2 of its N are each bonded to 1 Cu of the surface.", "bonds_to_the_surface": {"adsorbate Sb (which had bonds to 3 N) to surface Cu": {"ang": [2.56, 2.63], "bond_index_ICOBI": [0.42, 0.2]}, "adsorbate N (which had bonds to 2 C and 1 Sb) to surface Cu": {"ang": [2.02, 2.02], "bond_index_ICOBI": [0.26, 0.26]}}, "height_of_its_lowest_N_over_the_outermost_Cu_ang": 2.19, "its_most_changed_bonds_free_and_adsorbed_ang": {"Sb–N": [[2.034, 2.359], [2.034, 2.357], [2.05, 2.038]], "C–N": [[1.446, 1.461], [1.446, 1.461], [1.452, 1.437], [1.446, 1.458]], "C–H": [[1.09, 1.101], [1.09, 1.101], [1.093, 1.1], [1.093, 1.1]]}, "largest_move_in_the_slab_but_for_H_ang": {"Cu": 0.21}, "shortest_distance_to_its_periodic_images_ang": 2.61}, "parts_of_the_energy_eV": {"straining_the_slab": 0.22, "straining_the_adsorbate": 3.01, "between_its_periodic_images_without_the_slab": -0.06, "joining_the_two_in_those_shapes": -5.21}, "rVV10's_term_within_the_whole_eV": -1.02, "bader_charges_e": {"net_on_the_adsorbate's_atoms": -0.38, "at_its_closest_bonds_before_and_after": {"adsorbate Sb (which had bonds to 3 N)": [1.58, 1.13], "adsorbate N (which had bonds to 2 C and 1 Sb)": [-1.25, -1.12], "surface Cu": [-0.03, -0.11]}}, "dipole_of_the_free_adsorbate_debye": 0.28, "work_function_clean_and_covered_eV": [4.93, 3.84], "d_band_centre_of_the_clean_site_from_the_fermi_level_eV": {"Cu": -2.61}, "other_relaxed_structures": [{"binding": "Its Sb is bonded to 3 Cu of the surface; 1 of its N is bonded to 1 Cu of the surface.", "closest_bonds": ["adsorbate Sb (which had bonds to 3 N) to surface Cu, 2.59 Å", "adsorbate Sb (which had bonds to 3 N) to surface Cu, 2.65 Å"], "energy_from_the_same_zero_eV": -1.96}, {"binding": "Its Sb is bonded to 3 Cu of the surface, in a hollow with an atom of the next layer beneath it.", "closest_bonds": ["adsorbate Sb (which had bonds to 3 N) to surface Cu, 2.75 Å", "adsorbate Sb (which had bonds to 3 N) to surface Cu, 2.76 Å"], "energy_from_the_same_zero_eV": -1.78}, {"binding": "It is split into C4H12N2Sb (bonded to the surface's Cu) and C2H6N (bonded to the surface's Cu). Within the adsorbate 1 Sb–N bond opened.", "energy_from_the_same_zero_eV": -1.9}], "structure": {"about": "In Å, from the slab's nearest atom, with z along the outward normal.", "cell_ang": [[10.07, 0.0, 0.0], [-5.035, 8.721, 0.0], [0.0, 0.0, 27.0]], "adsorbate": ["Sb 1.98 -1.08 2.07", "C -1.14 -0.74 2.66", "N -0.09 0.05 2.01", "C -0.06 1.37 2.63", "H -1.12 -1.77 2.29", "H -1.00 -0.76 3.75", "H -2.14 -0.33 2.45", "H 0.10 1.29 3.72", "H -1.00 1.91 2.46", "H 0.76 1.97 2.21", "C 3.83 -3.60 2.67", "N 3.99 -2.30 2.02", "C 5.12 -1.60 2.63", "H 4.70 -4.25 2.47", "H 2.94 -4.10 2.30", "H 3.75 -3.48 3.76", "H 5.23 -0.60 2.21", "H 4.97 -1.49 3.72", "H 6.06 -2.14 2.47", "C 3.41 1.43 3.29", "N 2.70 0.19 3.48", "C 2.49 -0.14 4.87", "H 3.55 1.64 2.23", "H 4.42 1.40 3.75", "H 2.87 2.28 3.74", "H 1.95 -1.09 4.97", "H 1.91 0.63 5.40", "H 3.45 -0.25 5.41"], "nearest_atoms_of_the_slab": ["Cu 0.00 0.00 0.00", "Cu 3.91 -2.26 0.00", "Cu 3.85 2.16 -0.19", "Cu 5.11 -0.01 -0.22", "Cu 1.34 2.17 -0.22", "Cu -1.20 -2.24 -0.22", "Cu 2.61 -0.01 -0.17", "Cu 2.56 -4.42 -0.21", "Cu 1.31 -2.26 -0.19", "Cu -1.21 2.17 -0.22", "Cu -2.48 -0.03 -0.22", "Cu 6.40 -2.23 -0.22", "Cu 5.13 -4.42 -0.22", "Cu 2.60 4.32 -0.19", "Cu 6.35 2.15 -0.19", "Cu 0.06 -4.41 -0.18"]}}, "as_the_other_functionals_relaxed_it": {"rev-vdW-DF2": {"lattice_longer_by_percent": 1.3, "bond_from_its_Sb_to_Cu_ang": 2.6}, "vdW-DF2": {"lattice_longer_by_percent": 5.4, "bond_from_its_Sb_to_Cu_ang": 2.71}}, "orbital_levels_from_the_vacuum_eV": {"about": "An empty level within 1.2 eV of the vacuum is left out.", "r²SCAN+rVV10": {"free_adsorbate": {"highest_filled": -4.68}}}, "runs_below": "They are those on the slab with its adsorbate, and any that ran out of memory. The references' had like inputs, and are left out with their warnings. The first steps were stopped after six on purpose, which the DFT code can call a failure.", "run_times": ["relaxations with a learned potential, and not DFT (92 atoms): 31 s on one shared H100.", "search for poses with the learned potential PET-MAD-S 1.6.0 and D3 (92 atoms): 1,621 s on 16 vCPUs (AMD EPYC).", "r²SCAN+rVV10 first steps from several poses in the DFT code, 3 runs (92 atoms): 507 to 1,151 s each on 8 vCPUs (AMD EPYC).", "r²SCAN+rVV10 relaxation, 4 runs (92 atoms): 123 to 515 s each on 8 vCPUs (AMD EPYC).", "r²SCAN+rVV10 single point, 4 runs (92 atoms): 351 to 742 s each on 16 vCPUs (AMD EPYC).", "rev-vdW-DF2 relaxation (92 atoms): 525 s on 8 vCPUs (AMD EPYC).", "rev-vdW-DF2 single point (92 atoms): 86 s on 16 vCPUs (AMD EPYC).", "vdW-DF2 relaxation (92 atoms): 1,053 s on 8 vCPUs (AMD EPYC).", "vdW-DF2 single point (92 atoms): 115 s on 16 vCPUs (AMD EPYC)."]}